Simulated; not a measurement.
{"formula": "Ni2PdZn3", "space_group": "P4/mmm", "property": "plasma frequency and Fermi velocity", "method": {"name": "r²SCAN", "program": "The DFT code and BoltzTraP2 26.3.1", "known_error": "In our tests on 28 metals, its plasma frequencies missed the measured ones by 13% in the median and were mostly too high, most of all in the magnets Fe and FeSn, at 1.7 and 2.6 times the measured."}, "notes": ["BoltzTraP2 interpolated the bands from 270 irreducible k-points. The sums over the Fermi surface are at 300 K, without spin–orbit coupling. The plasma frequency is Drude's, unscreened. All electrons are taken to have one mean free path λ, which isn't calculated. Correlations that make electrons heavier are left out."], "values": {"plasma_frequency_eV": 6.38, "rms_fermi_velocity_1e5_m_per_s": 7.92, "resistivity_times_mean_free_path_1e-16_ohm_m2": 10.5, "lowest_plasma_frequency_eV": 5.71, "highest_plasma_frequency_eV": 7.55, "resistivity_times_mean_free_path_along_best_axis_1e-16_ohm_m2": 7.99, "resistivity_times_mean_free_path_along_worst_axis_1e-16_ohm_m2": 12.4}, "structure": {"cell": {"a": 2.786, "c": 9.56}, "sites": [["Ni", "2g", 0, 0, 0.3425], ["Pd", "1a", 0, 0, 0], ["Zn", "1d", 0.5, 0.5, 0.5], ["Zn", "2h", 0.5, 0.5, 0.1833]], "relaxed_in": "r²SCAN", "starting_structure": "a calculated one from the Alexandria database"}, "ground_state": {"method": "r²SCAN", "program": "dft", "energy_above_hull_meV_per_atom": 18, "magnetic_order": "none"}, "notes_on_the_results": {"notes": ["The plasma frequency is 5.71 eV in the ab plane and 7.55 along c, with a root mean square of 6.38. On their own k-mesh, these sums have 0.31 states per eV and atom at the Fermi level.", "The resistivity times λ is 12.4 × 10⁻¹⁶ Ω m² in the ab plane and 7.99 along c, with a harmonic mean of 10.5."]}, "run_times": {"this_property": ["r²SCAN single point with band energies, 3 runs (6 atoms, 588 k-points): from 15 s (bands at 110 k-points) to 19 s (bands at 320 k-points) on 4 vCPUs (AMD EPYC), summing to 52 s.", "BoltzTraP2, band interpolation and Boltzmann transport, 2 runs (6 atoms, 7 bands): 16 s (270 irreducible k-points) and 18 s (110 irreducible k-points) on 4 vCPUs (AMD EPYC).", "Together these used 5.7 vCPU-minutes."]}}